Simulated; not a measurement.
{"formula": "Sc2Nb3Ge4", "space_group": "Pnma", "property": "core-level shift in X-ray photoemission", "of": {"line": "Ge 3d", "reference": "germanium, in space group 227"}, "method": {"name": "r²SCAN without spin–orbit coupling, with a core electron lifted to the Fermi level on one atom in a supercell of 72 atoms, and the valence electrons relaxed (ΔSCF). Our own script subtracts the reference crystal's result", "program": "VASP 6.6.1, with our DFT code and pydefect 0.10.1 for a charged supercell's images", "known_error": "In our tests on 43 lines of metals it missed the measured shifts by 0.3 eV on average, and Pd's and Pt's in intermetallics were about 0.6 too high."}, "notes": ["The reference is counted from its valence band's top, so the shift is higher than it would be from its Fermi level, by up to its gap. The reference's hole is corrected for its periodic images, and that is subtracted with it.", "The sites of Ge are numbered as the structure lists them, and a value without a site is the mean over its atoms.", "A positive shift is a higher binding energy than the reference's. The initial-state part is from the level's depth in the ground state, and the screening part is positive where the hole is screened less well than in the reference. Satellites, vibrations and surfaces are left out.", "The level's depth is from the crystal's own cell, and the screening part from two runs of the supercell with the same settings, with the hole and without. There the hole's atom is a species of its own, and the others may have softer PAW files.", "The reference was calculated at its measured structure."], "structure": {"cell": {"a": 6.829, "b": 13.271, "c": 7.006}, "sites": [["Sc", "8d", 0.0066, 0.0947, 0.1772], ["Nb", "4c", 0.1667, 0.25, 0.5111], ["Nb", "8d", 0.157, 0.6261, 0.3282], ["Ge", "4c", 0.0431, 0.25, 0.8884], ["Ge", "4c", 0.3072, 0.25, 0.1469], ["Ge", "8d", 0.1821, 0.0396, 0.5342]], "relaxed_in": "r²SCAN", "starting_structure": "a calculated one from the Materials Project"}, "values": {"binding_energy_from_the_fermi_level_eV": 28.36, "binding_energy_shift_eV": -1.0, "initial_state_part_eV": -0.76, "screening_part_eV": -0.23, "binding_energy_from_the_fermi_level_by_site_eV": {"Ge1": 28.37, "Ge2": 28.48, "Ge3": 28.3}, "binding_energy_shift_by_site_eV": {"Ge1": -0.99, "Ge2": -0.88, "Ge3": -1.06}, "initial_state_part_by_site_eV": {"Ge1": -0.75, "Ge2": -0.67, "Ge3": -0.82}, "screening_part_by_site_eV": {"Ge1": -0.24, "Ge2": -0.21, "Ge3": -0.25}, "counted_from": "the Fermi level", "reference_counted_from": "the valence band's top"}, "ground_state": {"method": "r²SCAN", "program": "our DFT code", "energy_above_hull_meV_per_atom": 0, "magnetic_order": "none"}, "run_times": {"this_property": ["Our DFT code, r²SCAN DFPT permittivity and Born charges with their ground state (2 atoms, 9×9×9 k-mesh, further k-points of its own for the field's response): 6 s on 4 vCPUs (AMD EPYC).", "pydefect, image-charge correction: 3 s on 4 vCPUs (AMD EPYC).", "Its runs, timed or not, include those on its reference."]}}